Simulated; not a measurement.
{"formula": "NaAg2PtBr8", "space_group": "P2/m", "property": "relaxed structure and formation energy", "method": {"name": "r²SCAN+rVV10", "program": "dft", "known_error": "On layered crystals in our tests, it missed measured formation enthalpies by 0.08 eV per atom and volumes by 1.9% on average. Its competing phases and elements may have used any of our builds. Put on one zero, their energies agreed within 0.13 meV per atom in nine of ten, but about one magnetic run in fifty ended in another state."}, "notes": ["The values with spin–orbit coupling rest on a further run, with no atom moved. All the others leave it out.", "The hull is built from a list of measured and predicted phases of these elements, in the same method. Most of those were relaxed by a learned potential and then loosely by DFT, which in a few left the potential's cell as it was.", "In our tests the cohesive energies of 22 transition metals missed by 0.4 eV per atom on average, and a compound carries its elements' errors in proportion.", "The states at the Fermi level are averaged over about 0.1 eV.", "A label such as Br1 counts that element's sites, in the structure's order.", "The formation energy is relative to bcc Na, fcc Ag, fcc Pt and solid Br₂.", "Our list of phases has no other structure of this formula, so none was compared."], "caution": "Some of these results are doubtful; see the notes after them.", "structure": {"cell": {"a": 6.798, "b": 7.989, "c": 6.463, "beta": 113.44}, "sites": [["Na", "1a", 0, 0, 0], ["Ag", "2j", 0.5, 0.2274, 0], ["Pt", "1b", 0, 0.5, 0], ["Br", "2m", 0.2469, 0, 0.7183], ["Br", "2n", 0.2258, 0.5, 0.7784], ["Br", "4o", 0.2355, 0.2847, 0.2579]], "relaxed_in": "r²SCAN+rVV10", "before_relaxation": {"source": "a calculated one from the Alexandria database", "space_group": "P2/m", "cell": {"a": 7.023, "b": 8.152, "c": 7.039, "beta": 115.59}, "sites": [["Na", "1a", 0, 0, 0], ["Ag", "2j", 0.5, 0.2305, 0], ["Pt", "1b", 0, 0.5, 0], ["Br", "2m", 0.2481, 0, 0.739], ["Br", "2n", 0.2191, 0.5, 0.7987], ["Br", "4o", 0.239, 0.2865, 0.243]]}}, "values": {"formation_energy_eV_per_atom": -0.589, "energy_above_hull_meV_per_atom": 21, "cohesive_energy_eV_per_atom": 2.71, "band_gap_eV": 0.0, "states_at_fermi_level_per_eV_per_atom": 0.37, "unenhanced_sommerfeld_coefficient_mJ_per_K2_per_mol_of_atoms": 0.87, "density_g_per_cm3": 5.53, "volume_Å3_per_atom": 26.84, "magnetic_order": "none", "list_of_orders": [{"order": "parallel spins (0.2 μB on Ag)", "energy_meV_per_magnetic_atom": 0}, {"order": "no moments", "energy_meV_per_magnetic_atom": 5.8}], "formation_energy_with_spin_orbit_eV_per_atom": -0.586, "band_gap_with_spin_orbit_eV": 0.0, "states_at_fermi_level_with_spin_orbit_per_eV_per_atom": 0.37, "dimensions_of_bonding": 2, "is_polar": false, "nearest_neighbours_Å": {"Pt–Br": 2.48, "Ag–Br": 2.66, "Na–Br": 2.9}, "neighbours": {"Na": "6 Br (4 at 2.90 and 2 at 2.93 Å) [NaBr₆ octahedron, angles 77 to 103°]", "Ag": "6 Br (2 at 2.66, 2 at 2.85 and 2 at 2.93 Å) [AgBr₆ octahedron, uneven bonds, angles 75 to 97°]", "Pt": "6 Br (2 at 2.48 and 4 at 2.49 Å) [PtBr₆ octahedron]", "Br1": "2 Ag at 2.66 Å and 1 Na at 2.93 Å", "Br2": "1 Pt at 2.48 Å and 2 Ag at 2.85 Å", "Br3": "1 Pt at 2.49 Å, 1 Na at 2.90 Å and 1 Ag at 2.93 Å"}, "shortest_distances_of_other_pairs_Å": {"Ag–Ag": 3.63, "Na–Ag": 3.85, "Na–Pt": 3.99}, "lowest_mixture_of_other_formulas": [{"formula": "Ag2PtBr6", "space_group": "R-3", "share_of_atoms": 0.375, "formation_energy_eV_per_atom": -0.411, "structure_is_from": "our own calculations"}, {"formula": "Na2PtBr6", "space_group": "P2_1/c", "share_of_atoms": 0.375, "formation_energy_eV_per_atom": -1.01, "structure_is_by_analogy": true}, {"formula": "Ag3Br4", "space_group": "C2/m", "share_of_atoms": 0.194, "formation_energy_eV_per_atom": -0.397, "structure_is_by_analogy": true}, {"formula": "Br2", "share_of_atoms": 0.056}], "energy_above_that_mixture_meV_per_atom": 21}, "notes_on_the_results": {"notes": ["DFT reaches this structure both by itself and after a learned potential has taken the relaxation's first steps. No distortion of lower symmetry was looked for, except any that an order of spins or orbitals brings, so the crystal may be unstable against one.", "Through its 6 Br, Na shares edges with 4 Ag and 2 Pt. Through its 6 Br, Ag shares edges with 2 Na, 2 Ag and 2 Pt. Through its 6 Br, Pt shares edges with 2 Na and 4 Ag.", "The strongest bonds, judged by their lengths, form layers, and the shortest contact between those is Br–Br at 3.42 Å.", "This is the lowest state found from 11 collinear starts. The list's distances and energies, per Ag, are from rougher runs with fewer k-points, on the structure relaxed from parallel spins. With the two compared states relaxed and with the full k-points, this state lies 6.0 meV per Ag below parallel spins.", "Its Fermi level lies about 0.3 eV below a gap of about 0.8 eV, with 1 hole between them for every 12 atoms.", "In our runs, under 1% of the halogen-rich crystals that began from a measured structure were metals without moments. So the real crystal may distort, split its valences or take moments, and have a gap, though HSE06 seldom opened one in such a metal's own structure."]}, "run_times": {"relaxation_and_ground_state": ["The learned potential PET-MAD, first guess at the structure, which DFT may not use (12 atoms): 11 s on 4 vCPUs (Intel Xeon).", "r²SCAN+rVV10 single point, 5 runs (12 atoms): from 14 s (90 k-points, light settings) to 39 s (36 k-points, spin-polarised) on 4 vCPUs (Intel Xeon), summing to 1.9 min.", "r²SCAN+rVV10 single point, 22 runs (light settings): from 5 s (12 atoms, 90 k-points, spin-polarised) to 33 s (24 atoms, 60 k-points, spin-polarised) on 16 vCPUs, summing to 5.3 min.", "r²SCAN+rVV10 relaxation, 9 runs (12 atoms): from 11 s (48 k-points, 2 steps) to 32 s (120 k-points, spin-polarised, 8 steps) on 16 vCPUs, summing to 3.3 min.", "r²SCAN+rVV10 single point with band energies (12 atoms, 144 k-points, bands at 220 k-points): 18 s on 16 vCPUs (Intel Xeon).", "r²SCAN+rVV10 single point with density of states (12 atoms, 60 k-points, 480-point k-mesh for the density of states): 10 s on 16 vCPUs (Intel Xeon).", "r²SCAN+rVV10+SOC single point with density of states (12 atoms, 60 k-points, 480-point k-mesh for the density of states): 28 s on 16 vCPUs (Intel Xeon).", "Together these used 2.7 vCPU-hours."]}}